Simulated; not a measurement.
{"formula": "CaYCuZn", "space_group": "P4mm", "property": "electric field gradients and quadrupole couplings", "method": {"name": "r²SCAN", "program": "dft", "known_error": "In our tests on 74 crystals, 83 quadrupole couplings of various elements lay typically 10% from the measured ones, and within 25% four times in five, though small ones can be far off."}, "notes": ["The gradients are for atoms at rest. Vzz is the tensor's principal value of largest size. A coupling is the size of eQVzz/h, for the isotope's tabulated quadrupole moment Q (Stone, IAEA, INDC(NDS)-0833, 2021)."], "caution": "Some of these results are doubtful; see the notes after them.", "values": {"sites": {"Ca": {"Vzz_1e21_V_per_m2": -1.09, "asymmetry": 0.0, "isotope": "43Ca", "quadrupole_coupling_size_MHz": 1.08, "highest_NQR_line_MHz": 0.231}, "Y": {"Vzz_1e21_V_per_m2": 2.21, "asymmetry": 0.0}, "Cu": {"Vzz_1e21_V_per_m2": -1.63, "asymmetry": 0.0, "Vzz_axis": "along c (towards a neighbouring Zn)", "isotope": "63Cu", "quadrupole_coupling_size_MHz": 8.67, "highest_NQR_line_MHz": 4.33}, "Zn": {"Vzz_1e21_V_per_m2": -0.17, "asymmetry": 0.0, "isotope": "67Zn", "quadrupole_coupling_size_MHz": 0.502, "highest_NQR_line_MHz": 0.151}}}, "structure": {"cell": {"a": 3.55, "c": 7.143}, "sites": [["Ca", "1a", 0, 0, 0], ["Y", "1a", 0, 0, 0.4853], ["Cu", "1b", 0.5, 0.5, 0.2748], ["Zn", "1b", 0.5, 0.5, 0.7229]], "relaxed_in": "r²SCAN", "starting_structure": "a calculated one from the Alexandria database"}, "ground_state": {"method": "r²SCAN", "program": "dft", "energy_above_hull_meV_per_atom": 46, "magnetic_order": "none"}, "notes_on_the_results": {"notes": ["By Löwdin's projections, Cu's d orbitals hold 9.73 electrons, and dxy + dx²−y² − (dxz + dyz)/2 − dz² is −0.01, with z along the axis of Vzz. These counts move charge from anions to cations, so they compare only between sites with like neighbours, and to about 0.03 electron. A positive imbalance makes Vzz more positive, but uneven p orbitals, which aren't counted, often outweigh it.", "At Ca, Y and Zn, a coarser mesh of k-points may change the gradient by up to a quarter, or by 0.04 × 10²¹ V/m² where it is small."]}, "run_times": {"this_property": ["r²SCAN single point with electric field gradients (4 atoms, 10,648 k-points): 20 s on 16 vCPUs (AMD EPYC).", "r²SCAN single point with electric field gradients (4 atoms, 4,096 k-points): 34 s on 4 vCPUs (AMD EPYC).", "r²SCAN single point (4 atoms, 2,366 k-points): 26 s on 4 vCPUs (AMD EPYC).", "Together these used 9.3 vCPU-minutes."]}}